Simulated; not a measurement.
{"material": "amorphous SiO₂/largely crystalline HfO₂ with an oxide layer of 75% Na and 25% Li", "family": "dipole layers between amorphous silica and largely crystalline hafnia", "design": {"dopant": "Li", "codopant": "Na", "share": 75}, "added_cations_1e14_per_cm2": {"Li": 1.81, "Na": 5.44}, "method": "Learned potentials made this structure. NEP89 quenched the two films, and PET-MAD relaxed them, and then, with every mass set to 25 u, melted the middle of the stack at 5000 K, held it at 3200 K for 4.5 ps, cooled it to 1400 K in 9 ps and then to 100 K, and relaxed it. r²SCAN at 500 eV (PAW, Γ point, dipole correction) then relaxed it for up to 12 steps, towards 0.12 eV/Å. Atoms tagged 0 stayed where the potentials put them, and those tagged 2 moved as one body. The undoped stacks' and crystalline oxides' values were calculated beforehand in the DFT code, with the same PAW files. A threshold shift is the vacuum step of a blank, which is the same stack with a layer of HfO₂, less this stack's.", "check_against_measurements": "This method missed its check: for six elements, differences between mean shifts were 0.32 V off, where 0.25 was allowed and predicting no change gives 0.44. That supports a large change's direction, and not its size. The other quantities are unchecked. No measured shift was compared for Li. No measured shift was compared for Na.", "limits": "There is no silicon channel, gate metal or fixed charge, and the layer was put at the interface by hand. The potentials have no explicit long-range electrostatics. PET-MAD's energies favour large dipoles more than r²SCAN's do, so it probably exaggerates differences between layers. The slab's free faces can set its gap. The melt's height is fixed by an assumed volume for each oxide, which the added thickness mostly repeats.", "note": "This is one small glass. Its step scatters from glass to glass by 0.6 to 1.2 V, depending on the layer, so only the mean of many is a prediction. A state's shares are as the DFT code divides it among the atoms, and another division would give other shares.", "zero_of_the_shifts": "The blank only adds HfO₂ to HfO₂, which should shift nothing, yet its vacuum step lies 0.26 ± 0.05 V from that of the stack with no layer, for an unknown cause. So the zero of these shifts is unsure by about that much, and those from the blank were mostly more negative than the measured ones.", "threshold_shift_of_all_cells_V": {"mean": -1.454, "standard_error": 0.088, "cells": 125, "mean_from_the_stack_with_no_layer": -1.189}, "r2SCAN": {"vacuum_step_hafnia_less_silica_eV": -0.849, "slab_gap_eV": 3.871, "highest_filled_state_shares": {"O": 0.93, "Si": 0.05, "Hf": 0.0, "Na": 0.0, "Li": 0.02}, "lowest_empty_state_shares": {"O": 0.54, "Si": 0.02, "Hf": 0.39, "Na": 0.05, "Li": 0.0}, "threshold_shift_V": -0.651, "largest_force_left_eV_per_angstrom": 0.109, "dopants": {"Li": {"effective_coordination_number": 2.46, "oxygen_bond_angstrom": 1.875, "share_of_its_oxygens_on_Si": 1.0, "share_of_its_oxygens_on_Hf": 0.0}, "Na": {"effective_coordination_number": 3.91, "oxygen_bond_angstrom": 2.379, "share_of_its_oxygens_on_Si": 0.64, "share_of_its_oxygens_on_Hf": 0.52}}, "Si_O_Si_bridges": 41, "oxygens_on_one_Si": 14, "O_O_bonds": 0}, "structure_from_the_learned_potentials": {"cell_angstrom": [10.5, 10.5, 28.0], "elements": "O Si O O O O Si O O O Si O O O Si O O Si O Si O Si O O O Si O Si Si O Si Si O O O O Si O O O O O Si O O O O O Si Si Si Si O O O O O O O O Si O O Si Si Si O O Si O Si O O Hf O Hf Hf Hf Hf O Hf O Hf Hf O O Hf O Hf O Hf O Hf O O Hf O O O Hf O Hf O O O O O O O O O O Hf O O O O O O O O O O O Hf Hf Hf O Hf O O Hf O O O O Hf O Hf O Hf O O O Na O O Na Na O Na Li Na Li O Na", "tags": "010100001001101001000101011101000010001111011110110101011011111010010011112211221221121212112222111112212221122121222111122212211112121112222121111111111111", "positions_angstrom": [[2.121, 7.28, 5.187], [7.214, 8.077, 9.59], [10.264, 1.556, 7.922], [5.662, 3.507, 13.038], [2.691, 8.242, 7.676], [8.355, 8.876, 6.741], [4.831, 10.38, 6.071], [0.05, 10.174, 5.961], [7.873, 10.455, 12.664], [6.27, 8.581, 8.309], [0.687, 0.964, 6.698], [3.948, 9.693, 11.833], [1.302, 2.459, 9.906], [10.127, 7.461, 5.558], [2.459, 9.303, 12.46], [0.096, 8.623, 7.974], [5.405, 4.219, 6.337], [5.002, 6.286, 9.957], [1.073, 3.748, 7.527], [0.381, 2.865, 8.681], [3.674, 9.359, 5.492], [8.571, 3.114, 10.573], [3.021, 3.514, 5.664], [8.335, 7.037, 9.318], [0.8, 4.905, 5.203], [9.986, 4.796, 15.283], [0.052, 6.242, 15.779], [4.613, 2.308, 13.443], [0.868, 6.426, 5.771], [4.936, 5.063, 11.06], [1.425, 3.586, 5.951], [3.498, 0.993, 8.293], [4.831, 1.484, 5.596], [4.603, 10.494, 7.663], [7.79, 9.439, 10.292], [6.742, 6.724, 6.58], [9.913, 8.779, 6.512], [4.023, 2.496, 7.895], [3.44, 0.759, 9.858], [1.999, 5.171, 11.303], [2.73, 9.652, 14.048], [6.998, 3.566, 10.602], [6.857, 8.356, 6.823], [3.534, 6.893, 9.975], [1.205, 10.034, 11.858], [9.498, 3.57, 9.331], [6.011, 7.4, 10.54], [1.055, 6.288, 7.389], [2.223, 6.665, 10.947], [6.201, 4.366, 11.771], [1.317, 7.613, 8.279], [1.658, 9.856, 15.22], [0.813, 2.128, 5.548], [2.222, 9.716, 16.789], [2.126, 0.716, 7.441], [3.877, 1.892, 12.04], [9.161, 3.84, 11.942], [6.137, 9.443, 5.827], [8.524, 1.488, 10.664], [1.124, 7.314, 9.872], [4.374, 0.589, 11.178], [9.654, 6.495, 12.237], [3.496, 2.786, 14.494], [5.452, 5.758, 6.95], [7.524, 0.275, 11.126], [3.242, 7.932, 6.159], [4.287, 6.706, 6.343], [5.954, 0.709, 10.912], [4.372, 2.923, 6.352], [5.309, 5.519, 8.557], [8.755, 5.302, 12.669], [0.425, 8.888, 14.97], [7.753, 1.214, 15.617], [6.959, 10.328, 14.408], [2.659, 3.385, 20.792], [4.41, 4.799, 21.278], [6.411, 7.705, 15.811], [9.705, 3.576, 18.666], [4.409, 10.047, 21.291], [6.164, 5.911, 20.998], [6.269, 8.612, 18.693], [9.658, 3.382, 20.796], [0.909, 4.797, 21.278], [2.547, 8.714, 18.586], [5.504, 1.139, 14.012], [2.659, 0.659, 20.995], [9.557, 8.125, 16.378], [4.408, 8.673, 22.763], [1.914, 2.914, 15.635], [7.905, 3.424, 22.751], [0.538, 0.609, 17.558], [6.377, 9.621, 16.883], [9.66, 2.131, 22.38], [2.659, 8.633, 20.808], [4.406, 3.427, 22.749], [0.91, 10.045, 21.291], [1.194, 10.168, 19.151], [7.916, 7.539, 17.367], [9.695, 4.106, 16.721], [4.42, 5.545, 16.914], [1.167, 0.941, 15.427], [7.911, 4.797, 21.281], [0.909, 6.231, 22.809], [0.569, 7.761, 17.888], [4.41, 0.988, 22.808], [6.156, 3.387, 20.794], [6.157, 8.635, 20.808], [8.148, 8.471, 14.903], [7.994, 4.482, 19.094], [0.91, 0.987, 22.81], [0.912, 3.426, 22.748], [0.75, 4.805, 19.079], [2.66, 7.378, 22.387], [5.126, 6.28, 15.204], [7.915, 6.231, 22.811], [9.659, 0.654, 21.0], [6.162, 0.66, 20.997], [9.394, 1.679, 18.279], [5.627, 8.87, 14.426], [6.261, 1.785, 18.252], [4.466, 4.555, 19.004], [9.661, 5.909, 20.993], [9.658, 8.631, 20.806], [4.409, 6.232, 22.807], [6.199, 3.661, 18.644], [7.908, 10.045, 21.293], [6.16, 2.135, 22.378], [0.585, 3.868, 14.522], [7.691, 0.617, 17.517], [7.722, 9.902, 19.185], [9.479, 10.012, 17.0], [2.66, 2.136, 22.377], [2.948, 6.83, 17.942], [2.658, 5.912, 20.993], [5.895, 4.217, 16.783], [2.543, 4.705, 16.453], [1.227, 5.943, 17.527], [7.91, 0.986, 22.813], [9.661, 7.378, 22.387], [0.91, 8.673, 22.763], [6.161, 7.38, 22.389], [4.386, 9.472, 19.047], [7.905, 8.671, 22.765], [5.448, 7.127, 17.636], [4.856, 7.403, 12.943], [1.455, 2.409, 17.569], [7.152, 5.499, 12.402], [3.193, 2.306, 19.006], [0.949, 3.498, 12.108], [8.711, 4.94, 14.309], [7.026, 3.34, 15.052], [1.056, 0.668, 10.452], [9.788, 8.712, 12.893], [9.763, 6.7, 10.329], [2.426, 7.668, 12.244], [3.198, 3.661, 10.111]]}, "structure_after_r2SCAN": {"cell_angstrom": [10.5, 10.5, 28.0], "elements": "O Si O O O O Si O O O Si O O O Si O O Si O Si O Si O O O Si O Si Si O Si Si O O O O Si O O O O O Si O O O O O Si Si Si Si O O O O O O O O Si O O Si Si Si O O Si O Si O O Hf O Hf Hf Hf Hf O Hf O Hf Hf O O Hf O Hf O Hf O Hf O O Hf O O O Hf O Hf O O O O O O O O O O Hf O O O O O O O O O O O Hf Hf Hf O Hf O O Hf O O O O Hf O Hf O Hf O O O Na O O Na Na O Na Li Na Li O Na", "tags": "010100001001101001000101011101000010001111011110110101011011111010010011112211221221121212112222111112212221122121222111122212211112121112222121111111111111", "positions_angstrom": [[2.121, 7.28, 5.187], [7.292, 8.064, 9.538], [10.264, 1.556, 7.922], [5.744, 3.444, 13.042], [2.691, 8.242, 7.676], [8.355, 8.876, 6.741], [4.831, 10.38, 6.071], [0.05, 10.174, 5.961], [8.025, 10.31, 12.597], [6.27, 8.581, 8.309], [0.687, 0.964, 6.698], [4.086, 9.573, 11.713], [1.348, 2.463, 9.877], [10.127, 7.461, 5.558], [2.634, 9.252, 12.443], [0.096, 8.623, 7.974], [5.405, 4.219, 6.337], [5.093, 6.29, 9.981], [1.073, 3.748, 7.527], [0.381, 2.865, 8.681], [3.674, 9.359, 5.492], [8.638, 3.09, 10.596], [3.021, 3.514, 5.664], [8.4, 7.022, 9.217], [0.8, 4.905, 5.203], [10.321, 4.677, 15.259], [0.398, 6.117, 15.743], [4.82, 2.161, 13.487], [0.868, 6.426, 5.771], [5.047, 5.09, 11.115], [1.425, 3.586, 5.951], [3.498, 0.993, 8.293], [4.831, 1.484, 5.596], [4.603, 10.494, 7.663], [7.907, 9.437, 10.174], [6.742, 6.724, 6.58], [9.913, 8.779, 6.512], [4.023, 2.496, 7.895], [3.504, 0.79, 9.872], [2.077, 5.15, 11.233], [3.042, 9.58, 14.007], [7.081, 3.578, 10.632], [6.857, 8.356, 6.823], [3.632, 6.919, 10.003], [1.387, 10.046, 11.912], [9.523, 3.58, 9.337], [6.144, 7.375, 10.531], [1.055, 6.288, 7.389], [2.3, 6.657, 10.929], [6.296, 4.353, 11.824], [1.317, 7.613, 8.279], [2.014, 9.735, 15.231], [0.813, 2.128, 5.548], [2.644, 9.558, 16.76], [2.126, 0.716, 7.441], [4.011, 1.73, 12.132], [9.27, 3.775, 11.962], [6.137, 9.443, 5.827], [8.599, 1.474, 10.675], [1.187, 7.321, 9.875], [4.493, 0.514, 11.151], [9.761, 6.435, 12.211], [3.754, 2.564, 14.619], [5.452, 5.758, 6.95], [7.642, 0.215, 11.088], [3.242, 7.932, 6.159], [4.287, 6.706, 6.343], [6.068, 0.657, 10.88], [4.372, 2.923, 6.352], [5.309, 5.519, 8.557], [8.904, 5.234, 12.708], [0.789, 8.758, 14.96], [8.101, 1.03, 15.6], [7.236, 10.182, 14.402], [3.111, 3.195, 20.781], [4.862, 4.609, 21.267], [6.741, 7.541, 15.796], [10.177, 3.373, 18.654], [4.861, 9.856, 21.28], [6.616, 5.721, 20.986], [6.722, 8.405, 18.684], [10.11, 3.191, 20.785], [1.361, 4.606, 21.267], [3.0, 8.575, 18.567], [5.833, 1.066, 14.002], [3.111, 0.469, 20.984], [9.912, 7.981, 16.346], [4.86, 8.482, 22.752], [2.151, 2.8, 15.684], [8.357, 3.234, 22.739], [0.878, 0.423, 17.588], [6.741, 9.448, 16.892], [10.112, 1.94, 22.369], [3.11, 8.443, 20.797], [4.858, 3.237, 22.738], [1.362, 9.855, 21.28], [1.629, 9.998, 19.145], [8.28, 7.377, 17.35], [10.127, 3.952, 16.702], [4.784, 5.364, 16.946], [1.482, 0.8, 15.49], [8.363, 4.607, 21.27], [1.361, 6.041, 22.798], [0.932, 7.649, 17.84], [4.862, 0.798, 22.797], [6.608, 3.197, 20.783], [6.609, 8.444, 20.797], [8.469, 8.347, 14.878], [8.456, 4.276, 19.072], [1.362, 0.797, 22.798], [1.364, 3.235, 22.737], [1.166, 4.68, 19.07], [3.112, 7.188, 22.376], [5.394, 6.141, 15.223], [8.367, 6.041, 22.8], [10.111, 0.464, 20.989], [6.613, 0.469, 20.986], [9.734, 1.492, 18.281], [5.9, 8.728, 14.472], [6.618, 1.632, 18.23], [4.901, 4.388, 19.007], [10.113, 5.719, 20.982], [10.11, 8.44, 20.795], [4.861, 6.042, 22.796], [6.638, 3.503, 18.628], [8.36, 9.854, 21.282], [6.612, 1.945, 22.367], [0.897, 3.75, 14.46], [8.043, 0.457, 17.51], [8.14, 9.733, 19.167], [9.835, 9.851, 16.985], [3.112, 1.945, 22.366], [3.311, 6.681, 17.942], [3.11, 5.721, 20.982], [6.305, 4.083, 16.776], [2.88, 4.537, 16.484], [1.58, 5.83, 17.52], [8.362, 0.796, 22.802], [10.113, 7.187, 22.376], [1.362, 8.482, 22.752], [6.613, 7.19, 22.378], [4.825, 9.296, 19.038], [8.357, 8.481, 22.753], [5.826, 6.943, 17.639], [4.871, 7.226, 13.161], [1.704, 2.273, 17.645], [7.285, 5.421, 12.522], [3.604, 2.137, 18.954], [1.088, 3.454, 12.077], [8.998, 4.849, 14.34], [7.305, 3.124, 15.015], [1.322, 0.696, 10.506], [10.043, 8.636, 12.907], [9.786, 6.678, 10.308], [2.488, 7.621, 12.257], [3.259, 3.714, 9.971]]}, "run_times": ["melt and quench of 2 cells with the learned potential PET-MAD, 64 runs (156 atoms): 2,071 to 7,393 s each on 4 vCPUs (AMD EPYC, Intel Xeon).", "r²SCAN relaxation, 126 runs (156 atoms): 105 to 1,042 s each on 16 vCPUs (AMD EPYC, Intel Xeon).", "HSE06 single point, 4 runs (156 atoms): 309 to 415 s each on 16 vCPUs (AMD EPYC)."]}